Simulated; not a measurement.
{"formula": "Ta6Ni16Si7", "space_group": "Fm-3m", "property": "electric field gradients and quadrupole couplings", "method": {"name": "r²SCAN", "program": "our DFT code", "known_error": "In our tests on 74 crystals, 83 quadrupole couplings of various elements lay typically 10% from the measured ones, and within 25% four times in five, though small ones can be far off."}, "notes": ["The gradients are for atoms at rest. Vzz is the tensor's principal value of largest size. A coupling is the size of eQVzz/h, for the isotope's tabulated quadrupole moment Q (Stone, IAEA, INDC(NDS)-0833, 2021). A site's number counts its element's sites in the structure's order.", "Spin–orbit coupling is left out, which can move the gradients at and beside Ta. In our tests it moved some heavy elements' by next to nothing, and Bi's in Bi₂Se₃ by over half."], "caution": "Some of these results are doubtful; see the notes after them.", "values": {"sites": {"Ta": {"Vzz_1e21_V_per_m2": 12.5, "asymmetry": 0.0, "isotope": "181Ta", "quadrupole_coupling_size_MHz": 957, "highest_NQR_line_MHz": 205}, "Ni1": {"Vzz_1e21_V_per_m2": -2.77, "asymmetry": 0.0, "Vzz_axis": "along ⟨111⟩ (towards a neighbouring Si)", "isotope": "61Ni", "quadrupole_coupling_size_MHz": 10.9, "highest_NQR_line_MHz": 5.43}, "Ni2": {"Vzz_1e21_V_per_m2": 1.19, "asymmetry": 0.0, "Vzz_axis": "along ⟨111⟩", "isotope": "61Ni", "quadrupole_coupling_size_MHz": 4.65, "highest_NQR_line_MHz": 2.33}, "Si1": {"Vzz_1e21_V_per_m2": 0.0}, "Si2": {"Vzz_1e21_V_per_m2": -2.24, "asymmetry": 0.72}}}, "structure": {"cell": {"a": 11.142}, "sites": [["Ta", "24e", 0.2962, 0, 0], ["Ni", "32f", 0.1167, 0.1167, 0.1167], ["Ni", "32f", 0.3325, 0.3325, 0.3325], ["Si", "4a", 0, 0, 0], ["Si", "24d", 0, 0.25, 0.25]], "relaxed_in": "r²SCAN", "starting_structure": "a calculated one from the Materials Project"}, "ground_state": {"method": "r²SCAN", "program": "our DFT code", "energy_above_hull_meV_per_atom": 0, "magnetic_order": "none"}, "notes_on_the_results": {"notes": ["By Löwdin's projections, Ni1's d orbitals hold 8.86 electrons, and dxy + dx²−y² − (dxz + dyz)/2 − dz² is −0.05, with z along the axis of Vzz; Ni2's d orbitals hold 8.85 electrons, and dxy + dx²−y² − (dxz + dyz)/2 − dz² is +0.03, with z along the axis of Vzz. These counts move charge from anions to cations, so they compare only between sites with like neighbours, and to about 0.03 electron. A positive imbalance makes Vzz more positive, but uneven p orbitals, which aren't counted, often outweigh it.", "The gradient at Ni1 and Ni2 is less sure than the known error says. In our repeats of gradients over 0.3 × 10²¹ V/m² that passed our other checks, our DFT code's and VASP's sizes differed by over a quarter at 17 of 48 sites of Ni and 12 of 44 of Ir, against 4% of all others.", "At Ta and Si2, a coarser mesh of k-points may change the gradient by up to a quarter, or by 0.04 × 10²¹ V/m² where it is small."]}, "run_times": {"this_property": ["Our DFT code, r²SCAN single point with electric field gradients (29 atoms, 7×7×7 k-mesh): 13 s on 16 vCPUs (AMD EPYC).", "Our DFT code, r²SCAN single point with electric field gradients (29 atoms, 6×6×6 k-mesh): 35 s on 4 vCPUs (AMD EPYC).", "Our DFT code, r²SCAN single point (29 atoms, 7×7×7 k-mesh): 20 s on 16 vCPUs (AMD EPYC).", "Together these used 11 vCPU-minutes."]}}